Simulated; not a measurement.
{"formula": "AuNb2Se4", "space_group": "P3m1", "property": "Mössbauer parameters", "of": {"nucleus": "197Au"}, "method": {"name": "r²SCAN+rVV10", "program": "dft", "known_error": "Those of linear gold(I) were 11 to 38% too small, and those of square-planar gold(III) up to 1.9 mm/s off, most of all where the measured one is near zero."}, "notes": ["Spin–orbit coupling is left out, which can move the gradients at and beside Au. In our tests it moved some heavy elements' by next to nothing, and Bi's in Bi₂Se₃ by over half."], "caution": "The crystal's structure or ground state is in some doubt; see the notes after the results.", "values": {"sites": {"Au": {"isomer_shift_mm_per_s": null, "quadrupole_splitting_mm_per_s": -1.88, "Vzz_1e21_V_per_m2": -17.8, "asymmetry": 0, "Vzz_axis": "along c (towards a neighbouring Se)"}}}, "structure": {"cell": {"a": 3.502, "c": 13.983}, "sites": [["Au", "1a", 0, 0, 0], ["Nb", "1a", 0, 0, 0.2546], ["Nb", "1b", "1/3", "2/3", 0.71], ["Se", "1a", 0, 0, 0.5939], ["Se", "1a", 0, 0, 0.8263], ["Se", "1b", "1/3", "2/3", 0.1363], ["Se", "1b", "1/3", "2/3", 0.3709]], "relaxed_in": "r²SCAN+rVV10", "starting_structure": "a guess, made by putting other elements into a structure that a learned potential had relaxed, and scaling its cell"}, "ground_state": {"method": "r²SCAN+rVV10", "program": "dft", "energy_above_hull_meV_per_atom": 116, "magnetic_order": "none", "kind_of_order_is_decided_in_this_method": false}, "notes_on_the_results": {"notes": ["The parameters are for atoms at rest. Velocities are for the γ ray of 77.3 keV. The splitting has the sign of eQVzz, for the ground level's tabulated quadrupole moment Q of +547 mb (Stone, IAEA, INDC(NDS)-0833, 2021).", "At Au the isomer shift comes out as −1.32 mm/s.", "By Löwdin's projections in the DFT code, Au's d orbitals hold 9.77 electrons, and dxy + dx²−y² − (dxz + dyz)/2 − dz² is +0.10, with z along the axis of Vzz. These counts move charge from anions to cations, so they compare only between sites with like neighbours, and to about 0.03 electron. A positive imbalance makes Vzz more positive, but uneven p orbitals, which aren't counted, often outweigh it.", "The isomer shift is against a source in Pt, from the density at the nucleus by a straight line that is fitted to the measured shifts of 12 sites. It misses those by nearly a fifth of their range, so the shift isn't given as a value.", "The remaining notes are on the crystal's structure and ground state.", "The magnetic order is undecided, since the lowest states are too close to rank with confidence."]}, "run_times": {"this_property": ["r²SCAN+rVV10 single point with electric field gradients (7 atoms, 3,174 k-points): 53 s on 4 vCPUs (Intel Xeon).", "r²SCAN+rVV10 single point with electric field gradients on a coarser k-mesh as a check (7 atoms, 1,620 k-points): 82 s on 4 vCPUs (Intel Xeon).", "r²SCAN+rVV10 single point (7 atoms, 784 k-points): 31 s on 4 vCPUs (AMD EPYC).", "Together these used 11 vCPU-minutes."]}}